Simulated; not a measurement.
{"subject": "Diffusion of Hf along the coincidence interface of Cu(111) with bcc Ta(110)", "series": ["Solutes and the host's own atoms diffusing along the coincidence interface of Cu(111) with bcc Ta(110), in which the moving element changes", "Diffusion of Hf along interfaces of Cu (fcc), in which the liner or cap changes"], "method": "Plane-wave PAW r²SCAN, at a cutoff of 450 eV, with no spin–orbit coupling, zero-point energy, tunnelling or entropy. The periodic cell has 138 sites and one defect, 8.8 Å from its images. Its size is fixed, as are the atoms at its second interface, 14.7 Å away through the Cu and 9.3 Å on the other side. The perfect crystal's cell has 108 sites, and meshes that are about as dense. A learned potential proposed the defect's forms and the hops between them, some of several atoms at once, from 4.5 Å into the Cu, where heights are negative, to 1.0 Å beyond the interface. The guest wasn't tried on the sites of the Ta or inside that, where it may lie lower. An optimiser of ours then relaxed on r²SCAN's forces the forms that might be lowest, and the forms and saddles of the lowest routes, aiming at 0.03 eV/Å, on 5 k-points and with a Gaussian smearing of 0.25 eV. Those runs had no spin. It passed by those of the host's hops that the potential, corrected by the case's DFT results, put about 0.3 eV or more under their route's top. Hops in which atoms pass from site to site in a ring round the cell were left out. Each relaxed hop was traced from end to end, in steps that move no atom by more than about 1 Å, so a short one may have no points but its ends and its top. No frequencies were calculated. Each energy is a single point on 31 k-points, with a search for lower electronic states, extrapolated from a smearing of 0.15 eV. There the program solves a few k-points and interpolates to the rest, and the search's trials take a coarser mesh. The other methods are such single points on r²SCAN's deciding structures, on 31 k-points, scaled to their own volume of Cu: PBEsol (360 eV, lengths × 0.9964) and RPBE (360 eV, lengths × 1.0269). Lengths, charges and moments are r²SCAN's. A route is a chain of hops that carries Hf on without end, at least partly along the named direction, and its migration barrier is its highest point over that defect's lowest form. A guest and its vacancy or extra atom travel together, within about half the cell's width, so routes on which they part are left out. Each activation energy counts from the lowest state in its own cell, so where the interface binds the mover it can have a higher one than the crystal and still carry more. An activation energy adds the cost of forming that defect from the lowest state of Hf in the same cell, with the host's atoms taken from or given to the perfect crystal.", "known_errors": "In random cases without a gap, a second search, twice as hard and on another potential, changed the easiest direction's value by 0.03 eV on average (2% of the mean value), and by over 0.1 eV in 4 of 32, and the other direction's by 0.02 eV on average (1% of the mean value), and by over 0.1 eV in 3 of 32. In tests, mostly of metals' grain boundaries, a new search in a cell of about twice the area changed the easiest direction's value by 0.15 eV on average (8% of the mean value), and by over 0.1 eV in 7 of 12, and the other direction's by 0.13 eV on average (6% of the mean value), and by over 0.1 eV in 3 of 11. One ordered boundary or interface at 0 K isn't a real one, which is more disordered and has many routes.", "lab_check": "This sort missed its lab check, of activation energies along wires' interfaces. Differences between liners or caps were off by 0.39 eV, or 128% of their measured size. Real liners and caps are often amorphous, and ours are crystals.", "clean_interface": {"method": "r²SCAN", "surface_cells_of_wire_and_partner": [14, 10], "angle_between_their_shortest_lattice_vectors_deg": 10.2, "wire_strain_percent": 0, "partner_principal_strains_percent": [3.1, -2.7], "wire_thickness_A": 14.7, "partner_thickness_A": 9.2, "wire_atoms_in_a_full_layer": 14, "wire_atoms_added_at_the_interface": 0, "wires_outer_layers": [{"atoms": 14, "spacing_from_the_partners_first_layer_A": 2.31}], "pairs_across_the_interface": {"Cu-Ta": {"shortest_A": 2.53, "within_3.62_A": {"pairs_per_nm2": 58.1, "mean_A": 2.99}}}, "work_of_separation_J_m2": 3.49, "work_of_parting_one_layer_within_the_wire_J_m2": 3.08, "found_by": "learned potentials' searches over translations and the number of the wire's atoms, with the lowest forms relaxed in r²SCAN. The orientation and termination were chosen, and the interface was kept sharp."}, "doubts": ["Some of these results are doubtful; see the notes after them."], "in_the_perfect_crystal": [{"defect": "Hf on a site", "searched": {"PET-MAD": {"starts": 5, "forms": 1}, "r²SCAN": {"forms": 1}}, "forms": [{"form": "A", "Hf": {"neighbours_A": {"Cu": [2.62, 2.62, 2.62, 2.62, 2.62, 2.62, 2.62, 2.62, 2.62, 2.62, 2.62, 2.62]}, "next_atom_beyond_those_A": 3.56, "Voronoi_volume_A3": 12.7, "from_the_nearest_Cu_site_A": 0.0, "Bader_charge_e": 1.55}, "over_the_lowest_form_eV": {"r²SCAN": 0.0}}], "lowest_form_over_the_lowest_state_of_Hf_here_eV": {"r²SCAN": 0.0, "PBEsol": 0.0, "RPBE": 0.0}}, {"defect": "Hf in place of Cu, with one Cu vacancy", "searched": {"PET-MAD": {"starts": 20, "forms": 6, "paths": 10}, "r²SCAN": {"forms": 2, "paths": 2, "further_tops_looked_at": 1}}, "forms": [{"form": "A", "Hf": {"neighbours_A": {"Cu": [2.57, 2.57, 2.57, 2.57, 2.62, 2.62, 2.71, 2.71, 2.71, 2.71, 2.78]}, "next_atom_beyond_those_A": 3.29, "Voronoi_volume_A3": 14.3, "from_the_nearest_Cu_site_A": 0.28, "Bader_charge_e": 1.59}, "emptiest_Cu_site_before_it_was_emptied": {"neighbours_A": {"Cu": [2.53, 2.53, 2.53, 2.53, 2.53, 2.53, 2.53, 2.53, 2.53, 2.53, 2.53, 2.53]}, "next_atom_beyond_those_A": 3.58, "Voronoi_volume_A3": 11.4}, "nearest_atom_to_that_site_now_A": 2.25, "Hf_to_that_A": 2.25, "over_the_lowest_form_eV": {"r²SCAN": 0.0}}, {"form": "B", "Hf": {"neighbours_A": {"Cu": [2.61, 2.62, 2.62, 2.62, 2.62, 2.62, 2.62, 2.63, 2.63, 2.63, 2.63, 2.63]}, "next_atom_beyond_those_A": 3.55, "Voronoi_volume_A3": 12.8, "from_the_nearest_Cu_site_A": 0.02, "Bader_charge_e": 1.55}, "emptiest_Cu_site_before_it_was_emptied": {"neighbours_A": {"Cu": [2.53, 2.53, 2.53, 2.53, 2.53, 2.53, 2.53, 2.53, 2.53, 2.53, 2.53, 2.53]}, "next_atom_beyond_those_A": 3.58, "Voronoi_volume_A3": 11.4}, "nearest_atom_to_that_site_now_A": 2.43, "Hf_to_that_A": 4.36, "over_the_lowest_form_eV": {"r²SCAN": 0.16}}], "lowest_form_over_the_lowest_state_of_Hf_here_eV": {"r²SCAN": 0.95, "PBEsol": 1.04, "RPBE": 0.87}, "main_hops": [{"hop": 1, "between_forms": ["A", "A"], "atoms_that_move_A": [["Hf", 1.96]], "Hf_at_the_top": {"neighbours_A": {"Cu": [2.48, 2.49, 2.49, 2.49, 2.79, 2.79, 2.79, 2.79]}, "next_atom_beyond_those_A": 3.27, "Voronoi_volume_A3": 15.6, "Bader_charge_e": 1.63}, "top_over_its_two_ends_eV": {"r²SCAN": [0.41, 0.41]}, "top_over_the_lowest_form_eV": {"r²SCAN": 0.41}}, {"hop": 2, "between_forms": ["A", "B"], "atoms_that_move_A": [["Cu", 2.41]], "Cu_at_the_top": {"neighbours_A": {"Cu": [2.33, 2.34, 2.34, 2.35]}, "next_atom_beyond_those_A": 2.68, "Voronoi_volume_A3": 14.4, "Bader_charge_e": 0.01}, "top_over_its_two_ends_eV": {"r²SCAN": [0.69, 0.53]}, "top_over_the_lowest_form_eV": {"r²SCAN": 0.69}}], "lowest_route_in_any_direction": {"hops_in_a_repeat": 7, "repeat_A": 2.53, "highest_hop": 2, "migration_barrier_eV": {"r²SCAN": 0.69, "PBEsol": 0.7, "RPBE": 0.58}}}, {"defect": "Hf as an interstitial, or on a site beside an interstitial Cu atom", "not_calculated": "The learned potential put this defect's forms, and any routes that it found, over 1 eV above another's."}], "at_the_interface": [{"defect": "Hf on a site", "searched": {"PET-MAD": {"starts": 44, "forms": 28}, "r²SCAN": {"forms": 5}}, "forms": [{"form": "A", "Hf": {"height_A": -3.06, "neighbours_A": {"Cu": [2.59, 2.6, 2.61, 2.63, 2.63, 2.63, 2.63, 2.7, 2.7, 2.7, 2.71, 2.74]}, "next_atom_beyond_those_A": 3.34, "Voronoi_volume_A3": 13.2, "from_the_nearest_Cu_site_A": 0.08, "Bader_charge_e": 1.54}, "over_the_lowest_form_eV": {"r²SCAN": 0.0}}, {"form": "B", "Hf": {"height_A": -1.13, "neighbours_A": {"Cu": [2.6, 2.61, 2.61, 2.62, 2.64, 2.66, 2.74, 2.74, 2.75], "Ta": [2.78]}, "next_atom_beyond_those_A": 3.13, "Voronoi_volume_A3": 14.5, "from_the_nearest_Cu_site_A": 0.16, "Bader_charge_e": 1.37}, "over_the_lowest_form_eV": {"r²SCAN": 0.07}}, {"form": "C", "Hf": {"height_A": -1.13, "neighbours_A": {"Cu": [2.6, 2.6, 2.61, 2.62, 2.66, 2.69, 2.71, 2.72, 2.75], "Ta": [2.79]}, "next_atom_beyond_those_A": 3.12, "Voronoi_volume_A3": 14.5, "from_the_nearest_Cu_site_A": 0.12, "Bader_charge_e": 1.36}, "over_the_lowest_form_eV": {"r²SCAN": 0.1}}], "lowest_form_over_the_lowest_state_of_Hf_here_eV": {"r²SCAN": 0.0, "PBEsol": 0.0, "RPBE": 0.0}}, {"defect": "Hf in place of Cu, with one Cu vacancy", "searched": {"PET-MAD": {"starts": 292, "forms": 273, "paths": 720}, "r²SCAN": {"forms": 43, "paths": 34, "further_tops_looked_at": 20}}, "forms": [{"form": "A", "Hf": {"height_A": -2.88, "neighbours_A": {"Cu": [2.57, 2.57, 2.58, 2.62, 2.64, 2.64, 2.71, 2.71, 2.76, 2.84, 2.84, 3.0, 3.1]}, "next_atom_beyond_those_A": 3.72, "Voronoi_volume_A3": 14.3, "from_the_nearest_Cu_site_A": 0.61, "Bader_charge_e": 1.59}, "emptiest_Cu_site_before_it_was_emptied": {"height_A": -1.41, "neighbours_A": {"Cu": [2.42, 2.44, 2.44, 2.45, 2.47, 2.48, 2.49, 2.5, 2.63], "Ta": [2.54]}, "next_atom_beyond_those_A": 3.35, "Voronoi_volume_A3": 11.9}, "nearest_atom_to_that_site_now_A": 1.89, "Hf_to_that_A": 1.89, "over_the_lowest_form_eV": {"r²SCAN": 0.0}}, {"form": "B", "Hf": {"height_A": -2.93, "neighbours_A": {"Cu": [2.52, 2.55, 2.58, 2.61, 2.67, 2.67, 2.69, 2.74, 2.74, 2.8, 2.81, 3.03, 3.13]}, "next_atom_beyond_those_A": 3.7, "Voronoi_volume_A3": 14.3, "from_the_nearest_Cu_site_A": 0.39, "Bader_charge_e": 1.59}, "emptiest_Cu_site_before_it_was_emptied": {"height_A": -1.41, "neighbours_A": {"Cu": [2.42, 2.44, 2.44, 2.45, 2.47, 2.48, 2.49, 2.5, 2.63], "Ta": [2.54]}, "next_atom_beyond_those_A": 3.35, "Voronoi_volume_A3": 11.9}, "nearest_atom_to_that_site_now_A": 2.08, "Hf_to_that_A": 2.08, "over_the_lowest_form_eV": {"r²SCAN": 0.02}}, {"form": "C", "Hf": {"height_A": -2.97, "neighbours_A": {"Cu": [2.53, 2.56, 2.57, 2.61, 2.65, 2.66, 2.69, 2.74, 2.74, 2.76, 2.82, 3.09, 3.14]}, "next_atom_beyond_those_A": 3.64, "Voronoi_volume_A3": 14.2, "from_the_nearest_Cu_site_A": 0.49, "Bader_charge_e": 1.59}, "emptiest_Cu_site_before_it_was_emptied": {"height_A": -1.41, "neighbours_A": {"Cu": [2.41, 2.42, 2.43, 2.45, 2.46, 2.49, 2.5, 2.53, 2.62], "Ta": [2.53]}, "next_atom_beyond_those_A": 3.44, "Voronoi_volume_A3": 11.8}, "nearest_atom_to_that_site_now_A": 1.92, "Hf_to_that_A": 1.92, "over_the_lowest_form_eV": {"r²SCAN": 0.08}}, {"form": "D", "Hf": {"height_A": -1.15, "neighbours_A": {"Cu": [2.57, 2.58, 2.6, 2.65, 2.66, 2.71, 2.72, 2.79], "Ta": [2.77]}, "next_atom_beyond_those_A": 3.09, "Voronoi_volume_A3": 15.4, "from_the_nearest_Cu_site_A": 0.24, "Bader_charge_e": 1.33}, "emptiest_Cu_site_before_it_was_emptied": {"height_A": -1.41, "neighbours_A": {"Cu": [2.41, 2.42, 2.43, 2.45, 2.46, 2.49, 2.5, 2.53, 2.62], "Ta": [2.53]}, "next_atom_beyond_those_A": 3.44, "Voronoi_volume_A3": 11.8}, "nearest_atom_to_that_site_now_A": 2.26, "Hf_to_that_A": 2.26, "over_the_lowest_form_eV": {"r²SCAN": 0.24}}, {"form": "E", "Hf": {"height_A": -1.18, "neighbours_A": {"Cu": [2.58, 2.58, 2.62, 2.62, 2.76, 2.79, 2.85, 2.94, 3.08], "Ta": [2.83, 3.02, 3.12]}, "next_atom_beyond_those_A": 3.42, "Voronoi_volume_A3": 16.2, "from_the_nearest_Cu_site_A": 0.34, "Bader_charge_e": 1.32}, "emptiest_Cu_site_before_it_was_emptied": {"height_A": -1.41, "neighbours_A": {"Cu": [2.41, 2.42, 2.43, 2.45, 2.46, 2.49, 2.5, 2.53, 2.62], "Ta": [2.53]}, "next_atom_beyond_those_A": 3.44, "Voronoi_volume_A3": 11.8}, "nearest_atom_to_that_site_now_A": 2.09, "Hf_to_that_A": 2.09, "over_the_lowest_form_eV": {"r²SCAN": 0.27}}, {"form": "F", "Hf": {"height_A": -1.19, "neighbours_A": {"Cu": [2.57, 2.57, 2.58, 2.61, 2.62, 2.7, 2.72, 2.75], "Ta": [2.67]}, "next_atom_beyond_those_A": 3.2, "Voronoi_volume_A3": 15.3, "from_the_nearest_Cu_site_A": 0.37, "Bader_charge_e": 1.3}, "emptiest_Cu_site_before_it_was_emptied": {"height_A": -1.41, "neighbours_A": {"Cu": [2.42, 2.44, 2.44, 2.45, 2.47, 2.48, 2.49, 2.5, 2.63], "Ta": [2.54]}, "next_atom_beyond_those_A": 3.35, "Voronoi_volume_A3": 11.9}, "nearest_atom_to_that_site_now_A": 2.02, "Hf_to_that_A": 2.47, "over_the_lowest_form_eV": {"r²SCAN": 0.49}}, {"form": "G", "Hf": {"height_A": -1.66, "neighbours_A": {"Cu": [2.55, 2.58, 2.62, 2.62, 2.64, 2.74, 2.85, 2.93, 2.99, 3.05], "Ta": [3.08]}, "next_atom_beyond_those_A": 3.27, "Voronoi_volume_A3": 16.5, "from_the_nearest_Cu_site_A": 0.69, "Bader_charge_e": 1.54}, "emptiest_Cu_site_before_it_was_emptied": {"height_A": -3.16, "neighbours_A": {"Cu": [2.5, 2.5, 2.51, 2.51, 2.53, 2.54, 2.55, 2.55, 2.58, 2.6, 2.63, 2.69]}, "next_atom_beyond_those_A": 3.45, "Voronoi_volume_A3": 11.8}, "nearest_atom_to_that_site_now_A": 1.82, "Hf_to_that_A": 1.82, "over_the_lowest_form_eV": {"r²SCAN": 0.6}}], "main_hops": [{"hop": 1, "between_forms": ["D", "F"], "atoms_that_move_A": [["Cu", 3.04], ["Hf", 1.97]], "Hf_at_the_top": {"height_A": -1.17, "neighbours_A": {"Cu": [2.54, 2.55, 2.57, 2.59, 2.61, 2.62, 2.87, 2.89, 3.01], "Ta": [2.74, 3.05]}, "next_atom_beyond_those_A": 3.27, "Voronoi_volume_A3": 14.7, "Bader_charge_e": 1.32}, "top_over_its_two_ends_eV": {"r²SCAN": [0.93, 0.69]}, "top_over_the_lowest_form_eV": {"r²SCAN": 1.17}}, {"hop": 2, "between_forms": ["E", "G"], "atoms_that_move_A": [["Cu", 2.49], ["Cu", 2.36]], "Cu_at_the_top": {"height_A": -3.35, "neighbours_A": {"Cu": [2.3, 2.38, 2.42, 2.48, 2.6, 2.6, 2.7], "Hf": [2.62]}, "next_atom_beyond_those_A": 2.99, "Voronoi_volume_A3": 14.0, "Bader_charge_e": -0.09}, "top_over_its_two_ends_eV": {"r²SCAN": [1.05, 0.71]}, "top_over_the_lowest_form_eV": {"r²SCAN": 1.31}}], "lowest_route_along_[-101]": {"hops_in_a_repeat": 31, "repeat_A": {"[-101]": 2.53, "[1-21]": 8.76}, "highest_hop": 2, "migration_barrier_eV": {"r²SCAN": 1.31, "PBEsol": 1.36, "RPBE": 1.0}}, "lowest_route_along_[1-21]": {"hops_in_a_repeat": 31, "repeat_A": {"[-101]": 2.53, "[1-21]": 8.76}, "highest_hop": 2, "migration_barrier_eV": {"r²SCAN": 1.31, "PBEsol": 1.36, "RPBE": 1.0}}}, {"defect": "Hf as an interstitial, or on a site beside an interstitial Cu atom", "not_calculated": "The learned potential put this defect's forms, and any routes that it found, over 1 eV above another's."}], "result": {"in the perfect crystal": {"carried_in_r²SCAN_by": "Hf in place of Cu, with one Cu vacancy", "activation_energy_eV": {"r²SCAN": 1.65, "PBEsol": 1.75, "RPBE": 1.45}}, "along [-101]": {"carried_in_r²SCAN_by": "Hf in place of Cu, with one Cu vacancy", "activation_energy_eV": {"r²SCAN": 1.67, "PBEsol": 1.79, "RPBE": 1.48}}, "along [1-21]": {"carried_in_r²SCAN_by": "Hf in place of Cu, with one Cu vacancy", "activation_energy_eV": {"r²SCAN": 1.67, "PBEsol": 1.79, "RPBE": 1.48}}, "segregation_energy_eV_negative_if_bound": {"r²SCAN": -0.38, "PBEsol": -0.37, "RPBE": -0.42}, "easiest_top_over_the_lowest_state_in_the_perfect_crystal_eV": {"r²SCAN": 1.3, "PBEsol": 1.42, "RPBE": 1.06}, "easiest_direction_less_the_perfect_crystal_eV": {"r²SCAN": 0.03, "PBEsol": 0.04, "RPBE": 0.03}, "agreement": "In r²SCAN, PBEsol and RPBE the difference is within 0.05 eV of zero.", "with_the_segregation_energy_counted": {"about": "That difference plus the segregation energy is the change in the activation energy of the flux of Hf, while it's dilute and in equilibrium with the perfect crystal. A strongly bound one soon fills its sites, and then gains less.", "easiest_direction_less_the_perfect_crystal_eV": {"r²SCAN": -0.35, "PBEsol": -0.33, "RPBE": -0.39}, "agreement": "The methods agree on the sign. In r²SCAN, PBEsol and RPBE that flux has a lower activation energy along the interface. They span 0.06 eV, or 15% of the largest."}, "log10_rates": {"about": "The common logarithm of (kT/h) exp(−E/kT), per second, with that activation energy as E. The prefactor is assumed, and entropies and correlation are left out, so it may be off by a few powers of ten.", "at_100_C": {"easiest direction": {"r²SCAN": -9.7, "PBEsol": -11.3, "RPBE": -7.1, "spread": 4.2}, "perfect crystal": {"r²SCAN": -9.4, "PBEsol": -10.7, "RPBE": -6.7, "spread": 4.0}}, "at_400_C": {"easiest direction": {"r²SCAN": 0.6, "PBEsol": -0.3, "RPBE": 2.1, "spread": 2.4}, "perfect crystal": {"r²SCAN": 0.8, "PBEsol": 0.0, "RPBE": 2.3, "spread": 2.3}}}}, "structures": {"of": "Hf in place of Cu, with one Cu vacancy, at the interface, relaxed in r²SCAN", "cell_A": [[7.5846, 4.379, 0.0], [-2.5282, 8.7579, 0.0], [0.9129, 1.7468, 23.9855]], "interface_at_z_A": 11.99, "symbols": "Ta Ta Ta Ta Ta Ta Ta Ta Ta Ta Cu Cu Cu Cu Cu Cu Cu Cu Cu Cu Cu Cu Cu Cu Ta Ta Ta Ta Ta Ta Ta Ta Ta Ta Ta Ta Ta Ta Ta Ta Ta Ta Ta Ta Ta Ta Ta Ta Ta Ta Ta Ta Ta Ta Cu Cu Cu Cu Cu Cu Cu Cu Cu Cu Cu Cu Cu Cu Cu Cu Cu Cu Cu Cu Cu Cu Cu Cu Cu Cu Cu Cu Cu Cu Cu Cu Cu Cu Cu Cu Cu Cu Cu Cu Cu Cu Cu Cu Cu Cu Cu Cu Cu Cu Cu Cu Cu Cu Cu Cu Cu Cu Cu Cu Cu Cu Cu Cu Cu Cu Cu Cu Cu Cu Cu Cu Cu Cu Cu Cu Cu Cu Cu Cu Cu Cu Hf", "lowest_form_A": [[3.62, 4.77, 20.0], [0.04, 10.9, 20.0], [2.33, 9.19, 20.1], [1.36, 6.51, 20.11], [0.34, 3.87, 20.05], [6.9, 5.65, 20.02], [3.34, 11.82, 20.03], [-0.98, 8.27, 20.04], [5.62, 10.02, 20.08], [4.63, 7.39, 20.05], [4.9, 8.84, 22.41], [6.29, 11.15, 22.4], [5.03, 13.2, 22.3], [6.22, 6.82, 22.32], [1.11, 6.77, 22.62], [0.08, 9.01, 22.3], [1.11, 2.26, 22.24], [7.39, 9.02, 22.46], [2.48, 8.84, 22.6], [1.38, 11.19, 22.22], [2.27, 4.45, 22.22], [3.82, 10.99, 22.42], [5.09, 4.63, 22.24], [3.55, 6.62, 22.31], [6.33, 7.8, 13.09], [5.28, 5.14, 12.86], [5.06, 12.15, 13.2], [4.05, 9.45, 13.21], [2.93, 6.85, 13.15], [2.0, 4.23, 13.07], [0.96, 1.63, 13.09], [1.87, 11.23, 13.22], [0.73, 8.65, 13.18], [-0.26, 6.04, 13.16], [0.36, 3.84, 15.41], [6.89, 5.6, 15.36], [-0.91, 8.22, 15.46], [5.67, 9.97, 15.47], [4.64, 7.33, 15.41], [3.66, 4.71, 15.34], [0.09, 10.85, 15.41], [3.41, 11.73, 15.46], [2.38, 9.09, 15.48], [1.36, 6.45, 15.46], [1.98, 4.31, 17.72], [0.96, 1.69, 17.72], [0.71, 8.68, 17.78], [-0.29, 6.05, 17.79], [6.27, 7.8, 17.74], [5.25, 5.2, 17.7], [1.72, 11.32, 17.73], [5.01, 12.2, 17.75], [4.0, 9.57, 17.8], [2.98, 6.94, 17.76], [5.29, 6.46, 0.51], [-1.04, 4.28, 0.59], [5.33, 10.88, 0.46], [6.57, 4.27, 0.4], [1.51, 4.25, 0.52], [0.23, 6.5, 0.59], [-0.99, 8.71, 0.38], [0.23, 2.08, 0.42], [2.79, 6.43, 0.57], [1.52, 8.69, 0.5], [2.79, 2.13, 0.34], [4.06, 8.64, 0.52], [2.79, 10.85, 0.42], [4.05, 4.28, 0.41], [6.57, 5.77, 2.52], [0.24, 3.57, 2.56], [-1.05, 5.77, 2.6], [5.3, 12.35, 2.5], [2.79, 3.59, 2.52], [1.49, 5.77, 2.59], [0.22, 7.98, 2.56], [1.52, 1.41, 2.47], [4.04, 5.76, 2.58], [2.75, 7.96, 2.57], [1.5, 10.18, 2.52], [5.27, 7.95, 2.59], [4.02, 10.16, 2.54], [5.31, 3.59, 2.51], [1.46, 7.27, 4.64], [2.73, 9.46, 4.63], [4.04, 2.89, 4.62], [2.75, 5.07, 4.62], [5.24, 9.44, 4.64], [4.01, 11.64, 4.61], [5.29, 5.07, 4.61], [3.99, 7.26, 4.63], [-1.07, 7.25, 4.63], [0.24, 0.69, 4.56], [6.54, 7.26, 4.59], [0.22, 9.46, 4.61], [1.52, 2.88, 4.57], [0.21, 5.07, 4.62], [2.7, 6.57, 6.68], [3.96, 8.74, 6.73], [2.73, 10.95, 6.76], [4.0, 4.39, 6.7], [6.5, 8.74, 6.66], [5.23, 10.9, 6.73], [6.54, 4.35, 6.66], [5.26, 6.57, 6.64], [0.19, 6.54, 6.7], [-1.05, 8.72, 6.67], [0.24, 2.18, 6.58], [1.45, 8.75, 6.72], [2.75, 2.18, 6.68], [1.46, 4.37, 6.65], [3.97, 6.01, 8.71], [5.25, 8.06, 8.74], [3.98, 10.18, 8.91], [0.16, 3.67, 8.66], [-1.05, 5.82, 8.79], [5.3, 12.36, 8.76], [6.59, 5.9, 8.59], [1.48, 5.84, 8.78], [0.21, 7.97, 8.79], [1.43, 1.43, 8.69], [2.68, 8.07, 8.85], [1.39, 10.18, 8.81], [2.61, 3.66, 8.74], [6.41, 7.05, 10.66], [5.38, 9.45, 10.94], [3.75, 11.38, 11.15], [1.23, 2.79, 10.74], [0.25, 4.93, 10.83], [-1.16, 7.25, 10.9], [4.88, 13.64, 10.85], [3.0, 5.14, 10.81], [1.37, 7.11, 10.95], [-0.1, 9.4, 10.82], [4.06, 7.39, 10.9], [2.43, 9.34, 11.04], [1.06, 11.53, 10.9], [2.69, 12.55, 9.11]], "top_of_the_easiest_route_A": [[3.62, 4.77, 20.0], [0.04, 10.9, 20.0], [2.33, 9.19, 20.1], [1.36, 6.51, 20.11], [0.34, 3.87, 20.05], [6.9, 5.65, 20.02], [3.34, 11.82, 20.03], [-0.98, 8.27, 20.04], [5.62, 10.02, 20.08], [4.63, 7.39, 20.05], [4.9, 8.84, 22.41], [6.29, 11.15, 22.4], [5.03, 13.2, 22.3], [6.22, 6.82, 22.32], [1.11, 6.77, 22.62], [0.08, 9.01, 22.3], [1.11, 2.26, 22.24], [7.39, 9.02, 22.46], [2.48, 8.84, 22.6], [1.38, 11.19, 22.22], [2.27, 4.45, 22.22], [3.82, 10.99, 22.42], [5.09, 4.63, 22.24], [3.55, 6.62, 22.31], [6.27, 7.81, 13.2], [5.26, 5.21, 13.09], [5.01, 12.2, 13.19], [4.01, 9.57, 13.24], [2.98, 6.9, 13.22], [1.92, 4.32, 13.16], [0.98, 1.7, 13.1], [1.74, 11.31, 12.94], [0.75, 8.64, 13.16], [-0.34, 6.04, 13.18], [0.33, 3.88, 15.46], [6.9, 5.64, 15.41], [-0.94, 8.25, 15.44], [5.63, 10.0, 15.5], [4.61, 7.38, 15.48], [3.61, 4.75, 15.42], [0.09, 10.88, 15.36], [3.34, 11.77, 15.41], [2.34, 9.14, 15.47], [1.33, 6.5, 15.48], [1.97, 4.33, 17.74], [0.96, 1.7, 17.72], [0.7, 8.7, 17.77], [-0.31, 6.08, 17.81], [6.26, 7.82, 17.77], [5.25, 5.2, 17.72], [1.7, 11.34, 17.71], [5.0, 12.22, 17.75], [3.98, 9.6, 17.8], [2.97, 6.96, 17.79], [5.32, 6.44, 0.51], [-1.03, 4.26, 0.6], [5.36, 10.86, 0.45], [6.6, 4.26, 0.38], [1.52, 4.23, 0.5], [0.25, 6.48, 0.6], [-0.96, 8.69, 0.36], [0.26, 2.07, 0.41], [2.81, 6.4, 0.56], [1.54, 8.66, 0.5], [2.82, 2.11, 0.33], [4.08, 8.62, 0.52], [2.82, 10.83, 0.41], [4.07, 4.27, 0.39], [6.62, 5.74, 2.5], [0.28, 3.54, 2.56], [-1.02, 5.74, 2.6], [5.37, 12.33, 2.46], [2.83, 3.56, 2.48], [1.52, 5.73, 2.58], [0.27, 7.95, 2.57], [1.58, 1.38, 2.46], [4.08, 5.72, 2.55], [2.79, 7.91, 2.58], [1.56, 10.14, 2.49], [5.31, 7.9, 2.6], [4.07, 10.11, 2.52], [5.36, 3.56, 2.45], [1.52, 7.21, 4.67], [2.81, 9.38, 4.59], [4.09, 2.86, 4.51], [2.79, 5.04, 4.58], [5.31, 9.38, 4.66], [4.11, 11.6, 4.51], [5.37, 5.03, 4.55], [4.05, 7.19, 4.65], [-1.0, 7.2, 4.63], [0.34, 0.66, 4.52], [6.61, 7.2, 4.62], [0.32, 9.42, 4.58], [1.58, 2.84, 4.56], [0.25, 5.02, 4.64], [2.78, 6.47, 6.73], [4.05, 8.64, 6.75], [2.81, 10.9, 6.48], [4.07, 4.33, 6.55], [6.58, 8.66, 6.72], [5.29, 10.83, 6.72], [6.67, 4.31, 6.53], [5.35, 6.49, 6.66], [0.24, 6.47, 6.74], [-0.9, 8.69, 6.62], [0.34, 2.11, 6.62], [1.58, 8.7, 6.77], [2.86, 2.12, 6.63], [1.53, 4.3, 6.64], [4.14, 5.7, 8.71], [5.31, 7.95, 8.81], [3.09, 9.94, 8.64], [2.87, 12.34, 8.46], [0.28, 3.52, 8.73], [-1.05, 5.74, 8.84], [5.44, 12.37, 8.61], [6.66, 5.74, 8.63], [1.5, 5.66, 8.81], [0.34, 7.91, 8.78], [1.64, 1.4, 8.68], [2.8, 7.67, 8.95], [1.56, 11.28, 10.25], [2.8, 3.62, 8.6], [5.45, 4.8, 10.58], [6.77, 6.94, 10.79], [5.6, 9.19, 11.0], [1.72, 2.79, 10.78], [0.39, 4.77, 10.9], [-0.86, 7.19, 10.87], [5.41, 13.64, 10.76], [3.08, 4.92, 10.89], [1.53, 6.91, 11.01], [0.24, 9.36, 10.76], [4.3, 7.13, 10.98], [2.63, 9.07, 11.05], [4.12, 11.25, 10.65]]}, "notes_on_the_results": {"doubts": ["For Hf in place of Cu, with one Cu vacancy, at the interface: in this narrow cell it can travel through its periodic image, by a closed row of displaced atoms or by leaving a part of itself behind, which is no lone defect's route. Such forms, and the hops whose proposed paths do so, were set aside, though one such form lies 0.45 eV lower in r²SCAN, at the relaxations' settings. "]}, "run_times": ["search for forms and paths on the learned potential PET-MAD, 22 runs (107 to 138 atoms): 2 to 3,317 s each on 8 vCPUs (AMD EPYC, Intel Xeon).", "search for forms and paths on the learned potential PET-MAD, 3 runs (137 to 139 atoms): 1,634 to 6,636 s each on 16 vCPUs (AMD EPYC).", "force constants on the learned potential PET-MAD, from which DFT's optimiser starts, 21 runs (137 to 138 atoms): 63 to 377 s each on 8 vCPUs (AMD EPYC, Intel Xeon).", "r²SCAN relaxations of forms, paths and saddles in the DFT code, 28 runs (137 to 138 atoms): 11 to 333 s each on one H100.", "r²SCAN single point, with a search for lower electronic states, in the DFT code, 17 runs (107 to 138 atoms): 33 to 66 s each on one H100.", "PBEsol stresses of the perfect crystal, for its lattice, in the DFT code (1 atoms): 4 s on 16 vCPUs (AMD EPYC).", "PBEsol single point, with a search for lower electronic states, in the DFT code, 4 runs (137 to 138 atoms): 27 to 30 s each on one H100.", "RPBE stresses of the perfect crystal, for its lattice, in the DFT code (1 atoms): 5 s on 16 vCPUs (AMD EPYC).", "RPBE single point, with a search for lower electronic states, in the DFT code, 4 runs (137 to 138 atoms): 29 to 37 s each on one H100.", "r²SCAN single point, with a search for lower electronic states, in the DFT code (138 atoms): 64 s on one H200.", "PBEsol single point, with a search for lower electronic states, in the DFT code (138 atoms): 25 s on one H200.", "RPBE single point, with a search for lower electronic states, in the DFT code (138 atoms): 27 s on one H200.", "r²SCAN relaxations of forms, paths and saddles in the DFT code, 5 runs (107 to 108 atoms): 156 to 443 s each on 8 vCPUs (AMD EPYC 9755).", "PBEsol single point, with a search for lower electronic states, in the DFT code, 4 runs (107 to 108 atoms): 311 to 635 s each on 8 vCPUs (AMD EPYC, AMD EPYC 9755).", "RPBE single point, with a search for lower electronic states, in the DFT code, 4 runs (107 to 108 atoms): 339 to 727 s each on 8 vCPUs (AMD EPYC, AMD EPYC 9755).", "r²SCAN single point, with a search for lower electronic states, in the DFT code (108 atoms): 371 s on 16 vCPUs (AMD EPYC)."]}